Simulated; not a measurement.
{"formula": "MgGaBi2", "space_group": "P4/mmm", "property": "electric field gradients and quadrupole couplings", "method": {"name": "r²SCAN+rVV10", "program": "dft", "known_error": "In our tests on 74 crystals, 83 quadrupole couplings of various elements lay typically 10% from the measured ones, and within 25% four times in five, though small ones can be far off."}, "notes": ["The gradients are for atoms at rest. Vzz is the tensor's principal value of largest size. A coupling is the size of eQVzz/h, for the isotope's tabulated quadrupole moment Q (Stone, IAEA, INDC(NDS)-0833, 2021, and for Bi arXiv:2503.19488). The gradients are calculated with harder PAW data than usual, which can change the gradients at elements other than Bi by about a tenth.", "Spin–orbit coupling is left out, which can move the gradients at and beside Bi. In our tests it moved some heavy elements' by next to nothing, and Bi's in Bi₂Se₃ by over half."], "caution": "Some of these results are doubtful; see the notes after them.", "structure": {"cell": {"a": 3.967, "c": 6.555}, "sites": [["Mg", "1a", 0, 0, 0], ["Ga", "1b", 0, 0, 0.5], ["Bi", "2h", 0.5, 0.5, 0.2456]], "relaxed_in": "r²SCAN+rVV10", "starting_structure": "a calculated one from the Alexandria database"}, "values": {"sites": {"Mg": {"Vzz_1e21_V_per_m2": 0.18, "asymmetry": 0.0, "isotope": "25Mg", "quadrupole_coupling_size_MHz": 0.888, "highest_NQR_line_MHz": 0.266}, "Ga": {"Vzz_1e21_V_per_m2": -1.61, "asymmetry": 0.0, "isotope": "69Ga", "quadrupole_coupling_size_MHz": 6.68, "highest_NQR_line_MHz": 3.34}, "Bi": {"Vzz_1e21_V_per_m2": 26.7, "asymmetry": 0.0, "Vzz_axis": "along c (towards a neighbouring Bi)", "isotope": "209Bi", "quadrupole_coupling_size_MHz": 273, "highest_NQR_line_MHz": 45.4}}}, "ground_state": {"method": "r²SCAN+rVV10", "program": "dft", "energy_above_hull_meV_per_atom": 204, "magnetic_order": "none"}, "notes_on_the_results": {"notes": ["By Löwdin's projections, Bi's p orbital along the axis of Vzz holds 1.04 electrons, and the two across it 1.21 each on average. These counts move charge from anions to cations, so they compare only between sites with like neighbours, and to about 0.03 electron. In our tests an imbalance of under 0.2 electron followed the gradient poorly.", "At Mg and Ga, a coarser mesh of k-points may change the gradient by up to a quarter, or by 0.04 × 10²¹ V/m² where it is small."]}, "run_times": {"this_property": ["r²SCAN+rVV10 single point with electric field gradients, 2 runs (4 atoms, 800 eV cutoff): 28 s (3,872 k-points) and 72 s (9,408 k-points) on 16 vCPUs (Intel Xeon).", "r²SCAN+rVV10 single point (4 atoms, 2,016 k-points): 25 s on 4 vCPUs (Intel Xeon).", "Together these used 28 vCPU-minutes."]}}